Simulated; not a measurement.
{"material": "amorphous In₀.₈Hf₀.₂O₁.₆ on GaN", "family": "amorphous insulators on GaN and silicon carbide", "design": {"channel": "GaN", "host": "In", "guest": "Hf", "share": 0.2, "nitrogen": 0}, "what": "one periodic stack of amorphous In₀.₈Hf₀.₂O₁.₆ and GaN(0001), with two interfaces", "formula": "Ga120Hf9In36H18N120O81", "method": "Quenched from the melt with the learned potential PET-MAD, and partly relaxed in r²SCAN with the channel's inner planes held. The barriers use this stack's line-up, HSE06 edges for the channel, and dielectric-dependent PBE0 edges for the vibrating glass. The channel is two mirrored halves, whose backs are capped with hydrogen and face each other across a gap.", "check_against_measurements": {"summary": "Barriers for holes were compared with 18 photoemission values from three groups, mostly of simple oxides on GaN. A change of insulator within one group's values was 0.63 eV off, against 1.03 eV for predicting no change, but among the metal oxides alone it was hardly better than predicting no change. Barriers for electrons failed the same check (1.6 eV off, no better than no change), and oxynitrides, the interface's own dipole and the other properties are unchecked.", "properties": {"barrier for holes": {"bar": "missed, with an error in a change of 0.63 eV, where 0.5 was allowed and predicting no change gives 1.03", "least_change_taken_as_resolved": "0.65 eV"}}, "failed": {"barrier for electrons": "an error in a change of 1.63 eV, against a bar of 0.50 and 1.60 for predicting no change"}}, "known_limit": "Against 12 measured cases on GaN and SiC, ten of this method's conduction edges were within about 0.8 eV, as often high as low. MgO's was about 3 eV too low, and that of an oxide of Al and Ti 1.5 eV too high. So a change in the barrier for electrons between insulators was no better than predicting none.", "caveats": ["By our own rule, a cell is partly crystallised if its cations' strongest Bragg peak is over half a perfect crystal's. Glassy ones have 0.15 to 0.4 of it, and some lie between.", "The hybrid's gaps of these glasses can miss those of real films by about 2 eV either way. Silica's is 9.9 eV against a measured 8.9 (Afanas'ev and Stesmans, 2000), and MgO's barriers on GaN are 2.3 eV for holes and 0.1 for electrons, against a measured 1.2 and 2.8 (Supardan and colleagues, 2019)."], "quench_ps": 13.8, "partly_crystallised": false, "strongest_bragg_peak_of_the_cations": 0.309, "barriers_ev": {"electrons": -1.271, "holes": 1.306}, "r2scan_gap_at_one_k_point_ev": 1.491, "largest_force_left_ev_angstrom": 0.074, "structure_from_learned_potential": {"lattice_angstrom": [[9.567, 5.524, 0.0], [-9.567, 5.524, 0.0], [0.0, 0.0, 47.357]], "sites_fractional": [["Ga", 0.0014, 0.5008, 0.5923], ["Ga", 0.1683, 0.835, 0.5918], ["Ga", 0.0017, 0.0021, 0.5926], ["Ga", 0.1701, 0.3351, 0.595], ["Ga", 0.3337, 0.6683, 0.5914], ["Ga", 0.3347, 0.1678, 0.5928], ["Ga", 0.5033, 0.503, 0.5918], ["Ga", 0.6646, 0.8348, 0.5923], ["Ga", 0.5044, 0.0027, 0.5941], ["Ga", 0.67, 0.3331, 0.5924], ["Ga", 0.8334, 0.667, 0.5916], ["Ga", 0.8363, 0.1678, 0.5942], ["N", 0.1662, 0.6676, 0.5781], ["N", 0.337, 0.0029, 0.5794], ["N", 0.1692, 0.169, 0.5796], ["N", 0.3346, 0.5001, 0.5791], ["N", 0.4987, 0.8362, 0.5788], ["N", 0.5025, 0.3337, 0.5793], ["N", 0.6673, 0.6681, 0.5782], ["N", 0.835, 0.0021, 0.579], ["N", 0.6696, 0.1676, 0.5792], ["N", 0.8338, 0.4997, 0.5788], ["N", 0.0013, 0.8348, 0.5789], ["N", 0.004, 0.3344, 0.58], ["Ga", 0.1664, 0.6667, 0.5374], ["Ga", 0.3344, 0.0005, 0.5382], ["Ga", 0.167, 0.1673, 0.5382], ["Ga", 0.333, 0.4994, 0.538], ["Ga", 0.4999, 0.8341, 0.5378], ["Ga", 0.5004, 0.3332, 0.538], ["Ga", 0.6666, 0.667, 0.5375], ["Ga", 0.8336, 0.0006, 0.5381], ["Ga", 0.6671, 0.1665, 0.5382], ["Ga", 0.8333, 0.4998, 0.5377], ["Ga", 0.0003, 0.8338, 0.5378], ["Ga", 0.0006, 0.333, 0.5386], ["N", 0.0, 0.5, 0.5241], ["N", 0.1667, 0.8333, 0.5241], ["N", 0.0, 0.0, 0.5241], ["N", 0.1667, 0.3333, 0.5241], ["N", 0.3333, 0.6667, 0.5241], ["N", 0.3333, 0.1667, 0.5241], ["N", 0.5, 0.5, 0.5241], ["N", 0.6667, 0.8333, 0.5241], ["N", 0.5, 0.0, 0.5241], ["N", 0.6667, 0.3333, 0.5241], ["N", 0.8333, 0.6667, 0.5241], ["N", 0.8333, 0.1667, 0.5241], ["Ga", 0.0, 0.5, 0.4828], ["Ga", 0.1667, 0.8333, 0.4828], ["Ga", 0.0, 0.0, 0.4828], ["Ga", 0.1667, 0.3333, 0.4828], ["Ga", 0.3333, 0.6667, 0.4828], ["Ga", 0.3333, 0.1667, 0.4828], ["Ga", 0.5, 0.5, 0.4828], ["Ga", 0.6667, 0.8333, 0.4828], ["Ga", 0.5, 0.0, 0.4828], ["Ga", 0.6667, 0.3333, 0.4828], ["Ga", 0.8333, 0.6667, 0.4828], ["Ga", 0.8333, 0.1667, 0.4828], ["N", 0.1667, 0.6667, 0.4693], ["N", 0.3333, 1.0, 0.4693], ["N", 0.1667, 0.1667, 0.4693], ["N", 0.3333, 0.5, 0.4693], ["N", 0.5, 0.8333, 0.4693], ["N", 0.5, 0.3333, 0.4693], ["N", 0.6667, 0.6667, 0.4693], ["N", 0.8333, 1.0, 0.4693], ["N", 0.6667, 0.1667, 0.4693], ["N", 0.8333, 0.5, 0.4693], ["N", 0.0, 0.8333, 0.4693], ["N", 1.0, 0.3333, 0.4693], ["Ga", 0.1667, 0.6667, 0.4279], ["Ga", 0.3333, 1.0, 0.4279], ["Ga", 0.1667, 0.1667, 0.4279], ["Ga", 0.3333, 0.5, 0.4279], ["Ga", 0.5, 0.8333, 0.4279], ["Ga", 0.5, 0.3333, 0.4279], ["Ga", 0.6667, 0.6667, 0.4279], ["Ga", 0.8333, 1.0, 0.4279], ["Ga", 0.6667, 0.1667, 0.4279], ["Ga", 0.8333, 0.5, 0.4279], ["Ga", 0.0, 0.8333, 0.4279], ["Ga", 1.0, 0.3333, 0.4279], ["N", 0.0, 0.5, 0.4144], ["N", 0.1667, 0.8333, 0.4144], ["N", 0.0, 0.0, 0.4144], ["N", 0.1667, 0.3333, 0.4144], ["N", 0.3333, 0.6667, 0.4144], ["N", 0.3333, 0.1667, 0.4144], ["N", 0.5, 0.5, 0.4144], ["N", 0.6667, 0.8333, 0.4144], ["N", 0.5, 0.0, 0.4144], ["N", 0.6667, 0.3333, 0.4144], ["N", 0.8333, 0.6667, 0.4144], ["N", 0.8333, 0.1667, 0.4144], ["Ga", 0.0, 0.5, 0.3731], ["Ga", 0.1667, 0.8333, 0.3731], ["Ga", 0.0, 0.0, 0.3731], ["Ga", 0.1667, 0.3333, 0.3731], ["Ga", 0.3333, 0.6667, 0.3731], ["Ga", 0.3333, 0.1667, 0.3731], ["Ga", 0.5, 0.5, 0.3731], ["Ga", 0.6667, 0.8333, 0.3731], ["Ga", 0.5, 0.0, 0.3731], ["Ga", 0.6667, 0.3333, 0.3731], ["Ga", 0.8333, 0.6667, 0.3731], ["Ga", 0.8333, 0.1667, 0.3731], ["N", 0.1667, 0.6667, 0.3596], ["N", 0.3333, 1.0, 0.3596], ["N", 0.1667, 0.1667, 0.3596], ["N", 0.3333, 0.5, 0.3596], ["N", 0.5, 0.8333, 0.3596], ["N", 0.5, 0.3333, 0.3596], ["N", 0.6667, 0.6667, 0.3596], ["N", 0.8333, 1.0, 0.3596], ["N", 0.6667, 0.1667, 0.3596], ["N", 0.8333, 0.5, 0.3596], ["N", 0.0, 0.8333, 0.3596], ["N", 1.0, 0.3333, 0.3596], ["H", 0.3333, 1.0, 0.338], ["H", 0.1667, 0.1667, 0.338], ["H", 0.3333, 0.5, 0.338], ["H", 0.5, 0.8333, 0.338], ["H", 0.6667, 0.6667, 0.338], ["H", 0.6667, 0.1667, 0.338], ["H", 0.8333, 0.5, 0.338], ["H", 0.0, 0.8333, 0.338], ["H", 1.0, 0.3333, 0.338], ["Ga", 1.0, 0.502, 0.9989], ["Ga", 0.1635, 0.8331, 0.0002], ["Ga", 0.0008, 0.0022, 0.9988], ["Ga", 0.1668, 0.3337, 0.9999], ["Ga", 0.3383, 0.6645, 0.9999], ["Ga", 0.3355, 0.1699, 0.9993], ["Ga", 0.4989, 0.4976, 0.0023], ["Ga", 0.6683, 0.8377, 0.001], ["Ga", 0.4981, 0.0002, 0.0014], ["Ga", 0.6664, 0.3356, 0.9979], ["Ga", 0.8278, 0.6691, 0.0009], ["Ga", 0.8344, 0.1715, 0.998], ["N", 0.1693, 0.6667, 0.0128], ["N", 0.3302, 0.0009, 0.0134], ["N", 0.1677, 0.1677, 0.0134], ["N", 0.3316, 0.498, 0.0142], ["N", 0.4999, 0.8346, 0.0142], ["N", 0.5019, 0.332, 0.0141], ["N", 0.6624, 0.6688, 0.0148], ["N", 0.8357, 0.0061, 0.0129], ["N", 0.6677, 0.1692, 0.0125], ["N", 0.8326, 0.5009, 0.0127], ["N", 0.9989, 0.8357, 0.0136], ["N", 0.9995, 0.3354, 0.0127], ["Ga", 0.1671, 0.6664, 0.0542], ["Ga", 0.3326, 0.0004, 0.0546], ["Ga", 0.167, 0.1667, 0.0544], ["Ga", 0.3327, 0.4997, 0.055], ["Ga", 0.5, 0.8332, 0.055], ["Ga", 0.5005, 0.3325, 0.0548], ["Ga", 0.6664, 0.6672, 0.0553], ["Ga", 0.8342, 0.0014, 0.0542], ["Ga", 0.6676, 0.1677, 0.0541], ["Ga", 0.8331, 0.4996, 0.0541], ["Ga", 0.0001, 0.8341, 0.0546], ["Ga", 0.9998, 0.3335, 0.0542], ["N", 0.0, 0.5, 0.0684], ["N", 0.1667, 0.8333, 0.0684], ["N", 0.0, 0.0, 0.0684], ["N", 0.1667, 0.3333, 0.0684], ["N", 0.3333, 0.6667, 0.0684], ["N", 0.3333, 0.1667, 0.0684], ["N", 0.5, 0.5, 0.0684], ["N", 0.6667, 0.8333, 0.0684], ["N", 0.5, 0.0, 0.0684], ["N", 0.6667, 0.3333, 0.0684], ["N", 0.8333, 0.6667, 0.0684], ["N", 0.8333, 0.1667, 0.0684], ["Ga", 0.0, 0.5, 0.1097], ["Ga", 0.1667, 0.8333, 0.1097], ["Ga", 0.0, 0.0, 0.1097], ["Ga", 0.1667, 0.3333, 0.1097], ["Ga", 0.3333, 0.6667, 0.1097], ["Ga", 0.3333, 0.1667, 0.1097], ["Ga", 0.5, 0.5, 0.1097], ["Ga", 0.6667, 0.8333, 0.1097], ["Ga", 0.5, 0.0, 0.1097], ["Ga", 0.6667, 0.3333, 0.1097], ["Ga", 0.8333, 0.6667, 0.1097], ["Ga", 0.8333, 0.1667, 0.1097], ["N", 0.1667, 0.6667, 0.1232], ["N", 0.3333, 1.0, 0.1232], ["N", 0.1667, 0.1667, 0.1232], ["N", 0.3333, 0.5, 0.1232], ["N", 0.5, 0.8333, 0.1232], ["N", 0.5, 0.3333, 0.1232], ["N", 0.6667, 0.6667, 0.1232], ["N", 0.8333, 1.0, 0.1232], ["N", 0.6667, 0.1667, 0.1232], ["N", 0.8333, 0.5, 0.1232], ["N", 0.0, 0.8333, 0.1232], ["N", 1.0, 0.3333, 0.1232], ["Ga", 0.1667, 0.6667, 0.1645], ["Ga", 0.3333, 1.0, 0.1645], ["Ga", 0.1667, 0.1667, 0.1645], ["Ga", 0.3333, 0.5, 0.1645], ["Ga", 0.5, 0.8333, 0.1645], ["Ga", 0.5, 0.3333, 0.1645], ["Ga", 0.6667, 0.6667, 0.1645], ["Ga", 0.8333, 1.0, 0.1645], ["Ga", 0.6667, 0.1667, 0.1645], ["Ga", 0.8333, 0.5, 0.1645], ["Ga", 0.0, 0.8333, 0.1645], ["Ga", 1.0, 0.3333, 0.1645], ["N", 0.0, 0.5, 0.178], ["N", 0.1667, 0.8333, 0.178], ["N", 0.0, 0.0, 0.178], ["N", 0.1667, 0.3333, 0.178], ["N", 0.3333, 0.6667, 0.178], ["N", 0.3333, 0.1667, 0.178], ["N", 0.5, 0.5, 0.178], ["N", 0.6667, 0.8333, 0.178], ["N", 0.5, 0.0, 0.178], ["N", 0.6667, 0.3333, 0.178], ["N", 0.8333, 0.6667, 0.178], ["N", 0.8333, 0.1667, 0.178], ["Ga", 0.0, 0.5, 0.2194], ["Ga", 0.1667, 0.8333, 0.2194], ["Ga", 0.0, 0.0, 0.2194], ["Ga", 0.1667, 0.3333, 0.2194], ["Ga", 0.3333, 0.6667, 0.2194], ["Ga", 0.3333, 0.1667, 0.2194], ["Ga", 0.5, 0.5, 0.2194], ["Ga", 0.6667, 0.8333, 0.2194], ["Ga", 0.5, 0.0, 0.2194], ["Ga", 0.6667, 0.3333, 0.2194], ["Ga", 0.8333, 0.6667, 0.2194], ["Ga", 0.8333, 0.1667, 0.2194], ["N", 0.1667, 0.6667, 0.2329], ["N", 0.3333, 1.0, 0.2329], ["N", 0.1667, 0.1667, 0.2329], ["N", 0.3333, 0.5, 0.2329], ["N", 0.5, 0.8333, 0.2329], ["N", 0.5, 0.3333, 0.2329], ["N", 0.6667, 0.6667, 0.2329], ["N", 0.8333, 1.0, 0.2329], ["N", 0.6667, 0.1667, 0.2329], ["N", 0.8333, 0.5, 0.2329], ["N", 0.0, 0.8333, 0.2329], ["N", 1.0, 0.3333, 0.2329], ["H", 0.3333, 1.0, 0.2544], ["H", 0.1667, 0.1667, 0.2544], ["H", 0.3333, 0.5, 0.2544], ["H", 0.5, 0.8333, 0.2544], ["H", 0.6667, 0.6667, 0.2544], ["H", 0.6667, 0.1667, 0.2544], ["H", 0.8333, 0.5, 0.2544], ["H", 0.0, 0.8333, 0.2544], ["H", 1.0, 0.3333, 0.2544], ["O", 0.0001, 0.5206, 0.6309], ["O", 0.9438, 0.6665, 0.7929], ["O", 0.418, 0.3117, 0.8036], ["O", 0.8312, 0.1651, 0.8103], ["O", 0.02, 0.0859, 0.8415], ["Hf", 0.5088, 0.34, 0.6544], ["O", 0.8777, 0.8464, 0.6882], ["O", 0.5187, 0.0272, 0.6332], ["O", 0.3676, 0.6672, 0.9609], ["O", 0.9917, 0.6493, 0.9019], ["O", 0.0476, 0.4286, 0.7367], ["Hf", 0.8111, 0.9768, 0.8204], ["O", 0.0003, 0.9989, 0.6315], ["O", 0.7033, 0.8803, 0.8546], ["In", 0.3258, 0.8125, 0.9445], ["O", 0.6395, 0.5453, 0.9145], ["In", 0.2371, 0.6396, 0.8195], ["In", 0.7044, 0.0908, 0.7693], ["In", 0.3275, 0.4986, 0.8847], ["O", 0.4902, 0.1844, 0.9108], ["In", 0.1389, 0.1537, 0.6589], ["O", 0.8472, 0.5773, 0.737], ["O", 0.0433, 0.5392, 0.8452], ["O", 0.3142, 0.8463, 0.9027], ["O", 0.4669, 0.8616, 0.7431], ["O", 0.6601, 0.0098, 0.9114], ["O", 0.5976, 0.5418, 0.8521], ["O", 0.3674, 0.5575, 0.7387], ["In", 0.9107, 0.3741, 0.8177], ["In", 0.8424, 0.983, 0.7119], ["O", 0.7115, 0.0295, 0.6881], ["O", 0.6496, 0.83, 0.6301], ["In", 0.7125, 0.7012, 0.8805], ["In", 0.0354, 0.3717, 0.9349], ["O", 0.2813, 0.3919, 0.8456], ["O", 0.0101, 0.0277, 0.9601], ["In", 0.4685, 0.5105, 0.819], ["O", 0.4845, 0.0161, 0.8595], ["O", 0.5097, 0.1787, 0.6809], ["Hf", 0.5129, 0.3639, 0.9325], ["O", 0.8285, 0.1755, 0.6324], ["O", 0.8233, 0.6655, 0.6302], ["O", 0.4952, 0.4843, 0.631], ["In", 0.6305, 0.1448, 0.9369], ["In", 0.0148, 0.3503, 0.6964], ["O", 0.1529, 0.8138, 0.9611], ["O", 0.0085, 0.6575, 0.6797], ["O", 0.5266, 0.3642, 0.7352], ["O", 0.2645, 0.8198, 0.8], ["In", 0.561, 0.6651, 0.9411], ["In", 0.8263, 0.0046, 0.9357], ["In", 0.8107, 0.8317, 0.6485], ["Hf", 0.3396, 0.037, 0.8854], ["In", 0.3605, 0.1858, 0.7117], ["O", 0.3352, 0.3489, 0.9134], ["In", 0.1959, 0.4258, 0.7643], ["O", 0.3378, 0.1953, 0.9603], ["O", 0.0813, 0.4942, 0.7905], ["O", 0.7116, 0.271, 0.7532], ["Hf", 0.1438, 0.6709, 0.879], ["O", 0.6664, 0.7298, 0.7377], ["O", 0.367, 0.5906, 0.7952], ["Hf", 0.1659, 0.6702, 0.6541], ["O", 0.8103, 0.6786, 0.9632], ["O", 0.1883, 0.8518, 0.8558], ["O", 0.1589, 0.3265, 0.9609], ["Hf", 0.6879, 0.141, 0.6602], ["O", 0.341, 0.1712, 0.633], ["O", 0.4977, 0.4854, 0.964], ["O", 0.0304, 0.1741, 0.6935], ["Hf", 0.229, 0.2083, 0.8248], ["In", 0.3802, 0.0116, 0.8229], ["In", 0.7656, 0.5725, 0.8245], ["O", 0.1899, 0.5306, 0.6812], ["O", 0.36, 0.3346, 0.6827], ["In", 0.5244, 0.7338, 0.7666], ["O", 0.5113, 0.6895, 0.8994], ["In", 0.9571, 0.6657, 0.9421], ["O", 0.6758, 0.8496, 0.9621], ["O", 0.9928, 0.5035, 0.9594], ["O", 0.6453, 0.5925, 0.791], ["In", 0.9994, 0.0207, 0.8822], ["O", 0.1698, 0.7578, 0.7349], ["O", 0.9078, 0.9001, 0.7961], ["O", 0.3247, 0.139, 0.8518], ["O", 0.1744, 0.0445, 0.9047], ["O", 0.1611, 0.5152, 0.9035], ["O", 0.8223, 0.3377, 0.6837], ["In", 0.537, 0.545, 0.7138], ["O", 0.2006, 0.0241, 0.6846], ["In", 0.7208, 0.3847, 0.7171], ["O", 0.4805, 0.9939, 0.9628], ["In", 0.3558, 0.7126, 0.7098], ["O", 0.7273, 0.3775, 0.8128], ["In", 0.0164, 0.5843, 0.7573], ["O", 0.6702, 0.3374, 0.6327], ["O", 0.1499, 0.246, 0.7862], ["In", 0.8376, 0.5187, 0.6553], ["In", 0.5688, 0.3036, 0.7786], ["O", 0.3086, 0.6488, 0.6296], ["O", 0.6447, 0.9028, 0.7935], ["O", 0.659, 0.4791, 0.6833], ["O", 0.9775, 0.8885, 0.7397], ["Hf", 0.1782, 0.1769, 0.937], ["In", 0.0515, 0.8355, 0.8214], ["O", 0.3093, 0.8237, 0.6806], ["In", 0.3262, 0.9222, 0.7597], ["O", 0.8694, 0.0747, 0.7508], ["In", 0.0724, 0.0522, 0.7668], ["O", 0.6456, 0.3213, 0.9585], ["O", 0.8458, 0.8692, 0.9062], ["In", 0.0513, 0.8252, 0.7054], ["O", 0.1855, 0.3323, 0.6342], ["O", 0.3362, 0.682, 0.8591], ["O", 0.8807, 0.7493, 0.8494], ["O", 0.8317, 0.185, 0.9575], ["O", 0.2731, 0.0747, 0.7473], ["O", 0.0105, 0.1784, 0.9127], ["In", 0.3476, 0.5159, 0.6548], ["O", 0.4998, 0.0843, 0.7858], ["In", 0.8184, 0.722, 0.7637], ["In", 0.3418, 0.9973, 0.6562], ["In", 0.5322, 0.8731, 0.8777], ["O", 0.1887, 0.8362, 0.6304], ["O", 0.4814, 0.6507, 0.6857], ["O", 0.1944, 0.0254, 0.8034]]}, "structure_after_r2scan": {"lattice_angstrom": [[9.567, 5.524, 0.0], [-9.567, 5.524, 0.0], [0.0, 0.0, 47.357]], "sites_fractional": [["Ga", 0.0013, 0.5, 0.5921], ["Ga", 0.1686, 0.8341, 0.5917], ["Ga", 0.0012, 0.0011, 0.5925], ["Ga", 0.1698, 0.3337, 0.5946], ["Ga", 0.3337, 0.6672, 0.5913], ["Ga", 0.3345, 0.1667, 0.5926], ["Ga", 0.5034, 0.5022, 0.5916], ["Ga", 0.6645, 0.8342, 0.5922], ["Ga", 0.5045, 0.0021, 0.5938], ["Ga", 0.67, 0.3323, 0.5922], ["Ga", 0.8336, 0.6665, 0.5915], ["Ga", 0.8363, 0.167, 0.5939], ["N", 0.1664, 0.6668, 0.5782], ["N", 0.3371, 0.0021, 0.5795], ["N", 0.1691, 0.1679, 0.5796], ["N", 0.3347, 0.4992, 0.5792], ["N", 0.4985, 0.8354, 0.5788], ["N", 0.5024, 0.3328, 0.5793], ["N", 0.6674, 0.6676, 0.5783], ["N", 0.8349, 0.0014, 0.579], ["N", 0.6697, 0.1671, 0.5792], ["N", 0.8339, 0.4992, 0.5788], ["N", 0.0018, 0.8342, 0.579], ["N", 0.004, 0.3338, 0.58], ["Ga", 0.1665, 0.6667, 0.5374], ["Ga", 0.3344, 0.0005, 0.5381], ["Ga", 0.1669, 0.1672, 0.5381], ["Ga", 0.333, 0.4994, 0.5379], ["Ga", 0.4999, 0.8341, 0.5378], ["Ga", 0.5004, 0.3331, 0.5378], ["Ga", 0.6667, 0.667, 0.5375], ["Ga", 0.8336, 0.0005, 0.538], ["Ga", 0.6671, 0.1664, 0.538], ["Ga", 0.8334, 0.4998, 0.5376], ["Ga", 0.0003, 0.8337, 0.5377], ["Ga", 0.0007, 0.333, 0.5384], ["N", 0.0, 0.5, 0.5241], ["N", 0.1667, 0.8333, 0.5241], ["N", 0.0, 0.0, 0.5241], ["N", 0.1667, 0.3333, 0.5241], ["N", 0.3333, 0.6667, 0.5241], ["N", 0.3333, 0.1667, 0.5241], ["N", 0.5, 0.5, 0.5241], ["N", 0.6667, 0.8333, 0.5241], ["N", 0.5, 0.0, 0.5241], ["N", 0.6667, 0.3333, 0.5241], ["N", 0.8333, 0.6667, 0.5241], ["N", 0.8333, 0.1667, 0.5241], ["Ga", 0.0, 0.5, 0.4828], ["Ga", 0.1667, 0.8333, 0.4828], ["Ga", 0.0, 0.0, 0.4828], ["Ga", 0.1667, 0.3333, 0.4828], ["Ga", 0.3333, 0.6667, 0.4828], ["Ga", 0.3333, 0.1667, 0.4828], ["Ga", 0.5, 0.5, 0.4828], ["Ga", 0.6667, 0.8333, 0.4828], ["Ga", 0.5, 0.0, 0.4828], ["Ga", 0.6667, 0.3333, 0.4828], ["Ga", 0.8333, 0.6667, 0.4828], ["Ga", 0.8333, 0.1667, 0.4828], ["N", 0.1667, 0.6667, 0.4693], ["N", 0.3333, 1.0, 0.4693], ["N", 0.1667, 0.1667, 0.4693], ["N", 0.3333, 0.5, 0.4693], ["N", 0.5, 0.8333, 0.4693], ["N", 0.5, 0.3333, 0.4693], ["N", 0.6667, 0.6667, 0.4693], ["N", 0.8333, 1.0, 0.4693], ["N", 0.6667, 0.1667, 0.4693], ["N", 0.8333, 0.5, 0.4693], ["N", 0.0, 0.8333, 0.4693], ["N", 1.0, 0.3333, 0.4693], ["Ga", 0.1667, 0.6667, 0.4279], ["Ga", 0.3333, 1.0, 0.4279], ["Ga", 0.1667, 0.1667, 0.4279], ["Ga", 0.3333, 0.5, 0.4279], ["Ga", 0.5, 0.8333, 0.4279], ["Ga", 0.5, 0.3333, 0.4279], ["Ga", 0.6667, 0.6667, 0.4279], ["Ga", 0.8333, 1.0, 0.4279], ["Ga", 0.6667, 0.1667, 0.4279], ["Ga", 0.8333, 0.5, 0.4279], ["Ga", 0.0, 0.8333, 0.4279], ["Ga", 1.0, 0.3333, 0.4279], ["N", 0.0, 0.5, 0.4144], ["N", 0.1667, 0.8333, 0.4144], ["N", 0.0, 0.0, 0.4144], ["N", 0.1667, 0.3333, 0.4144], ["N", 0.3333, 0.6667, 0.4144], ["N", 0.3333, 0.1667, 0.4144], ["N", 0.5, 0.5, 0.4144], ["N", 0.6667, 0.8333, 0.4144], ["N", 0.5, 0.0, 0.4144], ["N", 0.6667, 0.3333, 0.4144], ["N", 0.8333, 0.6667, 0.4144], ["N", 0.8333, 0.1667, 0.4144], ["Ga", 0.0, 0.5, 0.3731], ["Ga", 0.1667, 0.8333, 0.3731], ["Ga", 0.0, 0.0, 0.3731], ["Ga", 0.1667, 0.3333, 0.3731], ["Ga", 0.3333, 0.6667, 0.3731], ["Ga", 0.3333, 0.1667, 0.3731], ["Ga", 0.5, 0.5, 0.3731], ["Ga", 0.6667, 0.8333, 0.3731], ["Ga", 0.5, 0.0, 0.3731], ["Ga", 0.6667, 0.3333, 0.3731], ["Ga", 0.8333, 0.6667, 0.3731], ["Ga", 0.8333, 0.1667, 0.3731], ["N", 0.1667, 0.6667, 0.3596], ["N", 0.3333, 1.0, 0.3596], ["N", 0.1667, 0.1667, 0.3596], ["N", 0.3333, 0.5, 0.3596], ["N", 0.5, 0.8333, 0.3596], ["N", 0.5, 0.3333, 0.3596], ["N", 0.6667, 0.6667, 0.3596], ["N", 0.8333, 1.0, 0.3596], ["N", 0.6667, 0.1667, 0.3596], ["N", 0.8333, 0.5, 0.3596], ["N", 0.0, 0.8333, 0.3596], ["N", 1.0, 0.3333, 0.3596], ["H", 0.3333, 1.0, 0.338], ["H", 0.1667, 0.1667, 0.338], ["H", 0.3333, 0.5, 0.338], ["H", 0.5, 0.8333, 0.338], ["H", 0.6667, 0.6667, 0.338], ["H", 0.6667, 0.1667, 0.338], ["H", 0.8333, 0.5, 0.338], ["H", 0.0, 0.8333, 0.338], ["H", 1.0, 0.3333, 0.338], ["Ga", 0.9992, 0.5001, 0.999], ["Ga", 0.1622, 0.8308, 0.0002], ["Ga", 0.9999, 0.0005, 0.9991], ["Ga", 0.1659, 0.3318, 0.9999], ["Ga", 0.3379, 0.6624, 0.0], ["Ga", 0.3342, 0.1678, 0.9995], ["Ga", 0.4977, 0.495, 0.0023], ["Ga", 0.6668, 0.8361, 0.0012], ["Ga", 0.4966, 0.998, 0.0014], ["Ga", 0.6655, 0.3334, 0.9981], ["Ga", 0.8262, 0.6674, 0.0008], ["Ga", 0.8332, 0.1695, 0.9983], ["N", 0.1687, 0.665, 0.0128], ["N", 0.329, 0.9991, 0.0133], ["N", 0.1669, 0.1662, 0.0134], ["N", 0.3309, 0.4956, 0.0142], ["N", 0.499, 0.833, 0.0143], ["N", 0.5011, 0.3298, 0.0141], ["N", 0.661, 0.6668, 0.0147], ["N", 0.8349, 0.0044, 0.0129], ["N", 0.6665, 0.1672, 0.0125], ["N", 0.8318, 0.4995, 0.0126], ["N", 0.9977, 0.8337, 0.0134], ["N", 0.9988, 0.3336, 0.0127], ["Ga", 0.167, 0.6662, 0.0543], ["Ga", 0.3324, 0.0001, 0.0547], ["Ga", 0.1668, 0.1666, 0.0545], ["Ga", 0.3327, 0.4995, 0.0551], ["Ga", 0.4997, 0.833, 0.0551], ["Ga", 0.5004, 0.3323, 0.0549], ["Ga", 0.6661, 0.6669, 0.0554], ["Ga", 0.8341, 0.0013, 0.0544], ["Ga", 0.6673, 0.1674, 0.0542], ["Ga", 0.8329, 0.4995, 0.0542], ["Ga", 0.9999, 0.8339, 0.0546], ["Ga", 0.9998, 0.3334, 0.0543], ["N", 0.0, 0.5, 0.0684], ["N", 0.1667, 0.8333, 0.0684], ["N", 0.0, 0.0, 0.0684], ["N", 0.1667, 0.3333, 0.0684], ["N", 0.3333, 0.6667, 0.0684], ["N", 0.3333, 0.1667, 0.0684], ["N", 0.5, 0.5, 0.0684], ["N", 0.6667, 0.8333, 0.0684], ["N", 0.5, 0.0, 0.0684], ["N", 0.6667, 0.3333, 0.0684], ["N", 0.8333, 0.6667, 0.0684], ["N", 0.8333, 0.1667, 0.0684], ["Ga", 0.0, 0.5, 0.1097], ["Ga", 0.1667, 0.8333, 0.1097], ["Ga", 0.0, 0.0, 0.1097], ["Ga", 0.1667, 0.3333, 0.1097], ["Ga", 0.3333, 0.6667, 0.1097], ["Ga", 0.3333, 0.1667, 0.1097], ["Ga", 0.5, 0.5, 0.1097], ["Ga", 0.6667, 0.8333, 0.1097], ["Ga", 0.5, 0.0, 0.1097], ["Ga", 0.6667, 0.3333, 0.1097], ["Ga", 0.8333, 0.6667, 0.1097], ["Ga", 0.8333, 0.1667, 0.1097], ["N", 0.1667, 0.6667, 0.1232], ["N", 0.3333, 1.0, 0.1232], ["N", 0.1667, 0.1667, 0.1232], ["N", 0.3333, 0.5, 0.1232], ["N", 0.5, 0.8333, 0.1232], ["N", 0.5, 0.3333, 0.1232], ["N", 0.6667, 0.6667, 0.1232], ["N", 0.8333, 1.0, 0.1232], ["N", 0.6667, 0.1667, 0.1232], ["N", 0.8333, 0.5, 0.1232], ["N", 0.0, 0.8333, 0.1232], ["N", 1.0, 0.3333, 0.1232], ["Ga", 0.1667, 0.6667, 0.1645], ["Ga", 0.3333, 1.0, 0.1645], ["Ga", 0.1667, 0.1667, 0.1645], ["Ga", 0.3333, 0.5, 0.1645], ["Ga", 0.5, 0.8333, 0.1645], ["Ga", 0.5, 0.3333, 0.1645], ["Ga", 0.6667, 0.6667, 0.1645], ["Ga", 0.8333, 1.0, 0.1645], ["Ga", 0.6667, 0.1667, 0.1645], ["Ga", 0.8333, 0.5, 0.1645], ["Ga", 0.0, 0.8333, 0.1645], ["Ga", 1.0, 0.3333, 0.1645], ["N", 0.0, 0.5, 0.178], ["N", 0.1667, 0.8333, 0.178], ["N", 0.0, 0.0, 0.178], ["N", 0.1667, 0.3333, 0.178], ["N", 0.3333, 0.6667, 0.178], ["N", 0.3333, 0.1667, 0.178], ["N", 0.5, 0.5, 0.178], ["N", 0.6667, 0.8333, 0.178], ["N", 0.5, 0.0, 0.178], ["N", 0.6667, 0.3333, 0.178], ["N", 0.8333, 0.6667, 0.178], ["N", 0.8333, 0.1667, 0.178], ["Ga", 0.0, 0.5, 0.2194], ["Ga", 0.1667, 0.8333, 0.2194], ["Ga", 0.0, 0.0, 0.2194], ["Ga", 0.1667, 0.3333, 0.2194], ["Ga", 0.3333, 0.6667, 0.2194], ["Ga", 0.3333, 0.1667, 0.2194], ["Ga", 0.5, 0.5, 0.2194], ["Ga", 0.6667, 0.8333, 0.2194], ["Ga", 0.5, 0.0, 0.2194], ["Ga", 0.6667, 0.3333, 0.2194], ["Ga", 0.8333, 0.6667, 0.2194], ["Ga", 0.8333, 0.1667, 0.2194], ["N", 0.1667, 0.6667, 0.2329], ["N", 0.3333, 1.0, 0.2329], ["N", 0.1667, 0.1667, 0.2329], ["N", 0.3333, 0.5, 0.2329], ["N", 0.5, 0.8333, 0.2329], ["N", 0.5, 0.3333, 0.2329], ["N", 0.6667, 0.6667, 0.2329], ["N", 0.8333, 1.0, 0.2329], ["N", 0.6667, 0.1667, 0.2329], ["N", 0.8333, 0.5, 0.2329], ["N", 0.0, 0.8333, 0.2329], ["N", 1.0, 0.3333, 0.2329], ["H", 0.3333, 1.0, 0.2544], ["H", 0.1667, 0.1667, 0.2544], ["H", 0.3333, 0.5, 0.2544], ["H", 0.5, 0.8333, 0.2544], ["H", 0.6667, 0.6667, 0.2544], ["H", 0.6667, 0.1667, 0.2544], ["H", 0.8333, 0.5, 0.2544], ["H", 0.0, 0.8333, 0.2544], ["H", 1.0, 0.3333, 0.2544], ["O", 0.9998, 0.5184, 0.6309], ["O", 0.9435, 0.6668, 0.7926], ["O", 0.4209, 0.312, 0.8036], ["O", 0.8308, 0.1617, 0.8107], ["O", 0.021, 0.0815, 0.8418], ["Hf", 0.5083, 0.3369, 0.654], ["O", 0.8806, 0.8449, 0.688], ["O", 0.5198, 0.0267, 0.6331], ["O", 0.3674, 0.6618, 0.9611], ["O", 0.986, 0.6409, 0.902], ["O", 0.0493, 0.4281, 0.7368], ["Hf", 0.8111, 0.9728, 0.8206], ["O", 0.9989, 0.9971, 0.6315], ["O", 0.701, 0.8734, 0.8546], ["In", 0.3234, 0.8056, 0.9449], ["O", 0.6403, 0.5374, 0.9142], ["In", 0.2343, 0.6359, 0.8199], ["In", 0.7065, 0.0865, 0.7694], ["In", 0.3253, 0.4934, 0.8854], ["O", 0.4877, 0.1773, 0.9108], ["In", 0.1387, 0.151, 0.6588], ["O", 0.8412, 0.5691, 0.738], ["O", 0.0405, 0.5332, 0.8456], ["O", 0.3119, 0.8386, 0.9029], ["O", 0.4627, 0.8523, 0.7435], ["O", 0.66, 0.0058, 0.9112], ["O", 0.5995, 0.5354, 0.8517], ["O", 0.3694, 0.5521, 0.7388], ["In", 0.9085, 0.3699, 0.8181], ["In", 0.844, 0.9797, 0.712], ["O", 0.7136, 0.0255, 0.6879], ["O", 0.6488, 0.8293, 0.63], ["In", 0.7117, 0.6936, 0.8805], ["In", 0.0303, 0.3643, 0.9352], ["O", 0.2826, 0.3879, 0.8461], ["O", 0.0083, 0.023, 0.9602], ["In", 0.467, 0.509, 0.8195], ["O", 0.4826, 0.0082, 0.86], ["O", 0.5108, 0.176, 0.6813], ["Hf", 0.5113, 0.3575, 0.9326], ["O", 0.829, 0.1738, 0.6322], ["O", 0.8235, 0.6645, 0.6303], ["O", 0.4954, 0.4812, 0.6309], ["In", 0.6287, 0.1392, 0.937], ["In", 0.0152, 0.3485, 0.6964], ["O", 0.1501, 0.8086, 0.961], ["O", 0.0079, 0.6529, 0.6802], ["O", 0.5258, 0.3614, 0.7353], ["O", 0.2609, 0.8162, 0.8006], ["In", 0.5681, 0.6616, 0.9415], ["In", 0.8249, 0.0005, 0.9359], ["In", 0.8093, 0.8302, 0.6486], ["Hf", 0.3362, 0.0289, 0.8857], ["In", 0.3611, 0.1832, 0.7115], ["O", 0.3331, 0.3425, 0.9133], ["In", 0.1966, 0.4243, 0.7646], ["O", 0.3346, 0.1896, 0.9603], ["O", 0.0788, 0.49, 0.7907], ["O", 0.7015, 0.2559, 0.7514], ["Hf", 0.1399, 0.6634, 0.8796], ["O", 0.669, 0.7313, 0.7367], ["O", 0.3638, 0.5874, 0.7955], ["Hf", 0.1652, 0.6669, 0.6539], ["O", 0.8049, 0.6728, 0.963], ["O", 0.1847, 0.8452, 0.8565], ["O", 0.1568, 0.3218, 0.9609], ["Hf", 0.6897, 0.1377, 0.6601], ["O", 0.3412, 0.1681, 0.633], ["O", 0.496, 0.4794, 0.9639], ["O", 0.031, 0.1721, 0.6936], ["Hf", 0.2309, 0.2055, 0.8251], ["In", 0.381, 0.0073, 0.8234], ["In", 0.7645, 0.5721, 0.8232], ["O", 0.191, 0.5284, 0.6815], ["O", 0.3601, 0.3324, 0.6827], ["In", 0.5266, 0.7277, 0.767], ["O", 0.5114, 0.6822, 0.8998], ["In", 0.9533, 0.6597, 0.9423], ["O", 0.6749, 0.8469, 0.9623], ["O", 0.9904, 0.4986, 0.9594], ["O", 0.6443, 0.6077, 0.7914], ["In", 0.9959, 0.0126, 0.8824], ["O", 0.1652, 0.7569, 0.7356], ["O", 0.9088, 0.8996, 0.7959], ["O", 0.3256, 0.1332, 0.8518], ["O", 0.1729, 0.0403, 0.9045], ["O", 0.1566, 0.507, 0.9035], ["O", 0.8224, 0.3346, 0.6835], ["In", 0.5393, 0.5431, 0.7135], ["O", 0.2019, 0.0223, 0.6845], ["In", 0.7186, 0.3795, 0.7166], ["O", 0.4789, 0.9881, 0.9628], ["In", 0.3573, 0.7078, 0.7095], ["O", 0.7296, 0.3794, 0.8102], ["In", 0.0146, 0.5811, 0.7575], ["O", 0.6701, 0.3355, 0.6327], ["O", 0.1525, 0.2445, 0.7864], ["In", 0.8374, 0.5173, 0.6552], ["In", 0.5628, 0.2925, 0.7776], ["O", 0.3078, 0.6455, 0.6296], ["O", 0.6458, 0.9003, 0.7934], ["O", 0.6581, 0.4759, 0.6833], ["O", 0.9796, 0.8889, 0.7393], ["Hf", 0.1758, 0.1722, 0.9372], ["In", 0.0525, 0.8339, 0.8217], ["O", 0.3073, 0.8198, 0.6811], ["In", 0.3255, 0.9174, 0.7599], ["O", 0.8728, 0.0747, 0.7506], ["In", 0.0744, 0.0504, 0.7671], ["O", 0.6434, 0.3159, 0.9585], ["O", 0.8427, 0.8615, 0.9066], ["In", 0.0532, 0.8243, 0.705], ["O", 0.1858, 0.3291, 0.634], ["O", 0.3338, 0.6755, 0.8594], ["O", 0.8793, 0.747, 0.8492], ["O", 0.8304, 0.1813, 0.9576], ["O", 0.2787, 0.0748, 0.7477], ["O", 0.0071, 0.1722, 0.9125], ["In", 0.3467, 0.5118, 0.6546], ["O", 0.4994, 0.0778, 0.7863], ["In", 0.8196, 0.7228, 0.7631], ["In", 0.343, 0.9942, 0.6564], ["In", 0.5308, 0.8654, 0.8782], ["O", 0.1897, 0.8336, 0.6305], ["O", 0.483, 0.6482, 0.6853], ["O", 0.1947, 0.0236, 0.8033]]}, "definitions": "The barrier for holes is the channel's valence edge less the insulator's, and that for electrons is the insulator's conduction edge less the channel's. By our own rule, the glass's valence edge passes over one filled level for every 20 anions, which in oxides usually puts it 0.2 to 0.7 eV under the highest, and with nitrogen can put it further. Its conduction edge passes over up to as many empty levels that are spread over fewer than ten atoms.", "run_times": ["r²SCAN and HSE06 on the channel's crystal (4 atoms): 11 s on 16 vCPUs (Intel Xeon).", "melt, quench and vibrations of the glass with PET-MAD, 6 runs (117 atoms): 931 to 2,139 s each on 4 vCPUs (AMD EPYC, Intel Xeon).", "r²SCAN relaxation of the glass in the DFT code, 6 runs (117 atoms): 132 to 347 s each on 16 vCPUs (AMD EPYC, Intel Xeon).", "levels of the glass in the DFT code, once with HSE06 and twice with dielectric-dependent PBE0, 6 runs (117 atoms): 385 to 1,039 s each on 16 vCPUs (AMD EPYC, Intel Xeon).", "melt and quench of the insulator on the channel with PET-MAD, 10 runs (294 atoms): 788 to 3,379 s each on 16 vCPUs (AMD EPYC, Intel Xeon).", "r²SCAN relaxation of the stack in the DFT code, 10 runs (384 atoms): 342 to 1,810 s each on 16 vCPUs (AMD EPYC, Intel Xeon)."]}